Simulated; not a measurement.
{"formula": "Nd3CuSnS7", "space_group": "P6_3", "property": "effective masses", "method": {"name": "r²SCAN without spin–orbit coupling or phonons, as the bare bands' conductivity masses, averaged over each edge's carriers at 300 K", "program": "Our DFT code and BoltzTraP2 26.3.1", "known_error": "We have no test with 4f electrons in the core, and in our tests against HSE06 with spin–orbit coupling, r²SCAN's mean masses were 8% off for the electrons of 12 semiconductors and 13% off for the holes of nine, which were mostly too light."}, "notes": ["A carrier's mass is the harmonic mean over directions.", "The distance to the next band is the least at one k-point, among the states within 0.1 eV of the edge.", "Spin–orbit coupling on its heavy atoms can change the masses markedly.", "Real 4f levels, which are left out, can lie within the gap, and then take the place of a band edge.", "Coordinates of k are in the reciprocal axes of the conventional cell.", "The remaining notes are on the crystal's structure and ground state.", "Nd is calculated as trivalent, with its 4f electrons held in the core, so their moment and levels are left out. Its PAW file is pslibrary's, regenerated with an added f projector that was set by agreement with VASP.", "r²SCAN puts Cu's and Ag's filled d levels too high, so such a compound's gap is typically 0.6 to 1.1 eV too narrow, and can close.", "The ground state's values with spin–orbit coupling are our DFT code's without it, plus the changes that VASP finds in r²SCAN, since our DFT code can't add it with our PAW files that hold 4f electrons in the core."], "structure": {"cell": {"a": 10.079, "c": 6.232}, "sites": [["Nd", "6c", 0.144, 0.3589, 0], ["Cu", "2a", 0, 0, 0.0827], ["Sn", "2b", "1/3", "2/3", 0.4294], ["S", "2b", "1/3", "2/3", 0.8096], ["S", "6c", 0.0875, 0.568, 0.26], ["S", "6c", 0.1054, 0.2545, 0.5607]], "relaxed_in": "r²SCAN", "starting_structure": "a calculated one from the Materials Project"}, "values": {"electron_mass_mₑ": 1.1, "electron_masses_by_direction_mₑ": {"in the ab plane": 2.6, "along c": 0.51}, "electron_density_of_states_mass_mₑ": 2.3, "effective_density_of_conduction_states_at_300_K_per_cm3": 8.6e+19, "conduction_bottom_at": "near k = (0, 0, 0.36)", "distance_to_the_next_conduction_band_eV": 0.17, "hole_mass_mₑ": 1.3, "hole_masses_by_direction_mₑ": {"in the ab plane": 1.0, "along c": 3.3}, "hole_density_of_states_mass_mₑ": 2.1, "effective_density_of_valence_states_at_300_K_per_cm3": 7.7e+19, "valence_top_at": "near k = (0, 0, 0.36)", "distance_to_the_next_valence_band_eV": 0.0}, "ground_state": {"method": "r²SCAN", "program": "our DFT code", "energy_above_hull_meV_per_atom": 0, "magnetic_order_without_4f_moments": "none"}, "run_times": {"this_property": ["Our DFT code, r²SCAN single point with band energies, 6 runs (24 atoms, 36 k-points): from 17 s (bands at 16 k-points) to 2.8 min (bands at 320 k-points) on 16 vCPUs, summing to 7.7 min.", "Our DFT code, r²SCAN single point with band energies (24 atoms, 36 k-points, bands at 2 k-points): 23 s on 4 vCPUs (AMD EPYC).", "BoltzTraP2, band interpolation and Boltzmann transport (24 atoms, 7 bands, 545 irreducible k-points): 14 s on 4 vCPUs (Intel Xeon).", "Together these used 2.1 vCPU-hours."]}}